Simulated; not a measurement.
{"formula": "CaAg2Ga2", "space_group": "I4/mmm", "property": "plasma frequency and Fermi velocity", "method": {"name": "r²SCAN", "program": "The DFT code and BoltzTraP2 26.3.1", "known_error": "In our tests on 28 metals, its plasma frequencies missed the measured ones by 13% in the median and were mostly too high, most of all in the magnets Fe and FeSn, at 1.7 and 2.6 times the measured."}, "notes": ["BoltzTraP2 interpolated the bands from 444 irreducible k-points. The sums over the Fermi surface are at 300 K, without spin–orbit coupling. The plasma frequency is Drude's, unscreened. All electrons are taken to have one mean free path λ, which isn't calculated. Correlations that make electrons heavier are left out."], "values": {"plasma_frequency_eV": 6.42, "rms_fermi_velocity_1e5_m_per_s": 8.28, "resistivity_times_mean_free_path_1e-16_ohm_m2": 10.4, "lowest_plasma_frequency_eV": 6.08, "highest_plasma_frequency_eV": 7.05, "resistivity_times_mean_free_path_along_best_axis_1e-16_ohm_m2": 9.82, "resistivity_times_mean_free_path_along_worst_axis_1e-16_ohm_m2": 10.8}, "structure": {"cell": {"a": 4.388, "c": 10.631}, "sites": [["Ca", "2a", 0, 0, 0], ["Ag", "4d", 0, 0.5, 0.25], ["Ga", "4e", 0, 0, 0.3839]], "relaxed_in": "r²SCAN", "starting_structure": "a calculated one from the Open Quantum Materials Database"}, "ground_state": {"method": "r²SCAN", "program": "dft", "energy_above_hull_meV_per_atom": 49, "magnetic_order": "none"}, "notes_on_the_results": {"notes": ["The plasma frequency is 6.08 eV in the ab plane and 7.05 along c, with a root mean square of 6.42. On their own k-mesh, these sums have 0.47 states per eV and atom at the Fermi level.", "The resistivity times λ is 10.8 × 10⁻¹⁶ Ω m² in the ab plane and 9.82 along c, with a harmonic mean of 10.4."]}, "run_times": {"this_property": ["r²SCAN single point with band energies, 4 runs (5 atoms, 512 k-points): from 12 s (bands at 89 k-points) to 26 s (bands at 320 k-points) on 4 vCPUs (AMD EPYC), summing to 68 s.", "r²SCAN single point with band energies (5 atoms, 512 k-points, bands at 444 k-points): 8 s on 16 vCPUs (AMD EPYC).", "BoltzTraP2, band interpolation and Boltzmann transport, 3 runs (5 atoms, 4 bands): from 9 s (89 irreducible k-points) to 11 s (444 irreducible k-points) on 4 vCPUs (AMD EPYC), summing to 31 s.", "Together these used 8.7 vCPU-minutes."]}}